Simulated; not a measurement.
{"formula": "HfTiMn2", "space_group": "P4/mmm", "property": "orbital make-up of the electronic states", "method": {"name": "r²SCAN, with Löwdin's projections of the states", "program": "our DFT code", "known_error": "In our tests on 61 crystals, our DFT code and VASP agreed within 0.05 eV on a centre and 1 point on a share nine times in ten, but another choice of orbitals often changes a share by 10 to 60% of itself, and typically moves a centre by 0.1 eV, or by 0.3 for an early metal's d and 0.7 for a metal's p."}, "notes": ["Our DFT code projects the states on free atoms' orbitals, made orthogonal by Löwdin's method, and our own script averages over energy, so counts and shares are approximate.", "A shell's centre is the mean energy of the middle 80% of its filled states, over all its element's atoms, and its marks are the means around their 10% and 90% points. Its count includes its share of the bonds, so a formally empty shell has one too.", "Energies are from the Fermi level, and states are counted down to −12 eV, or −17 for Hf 5d and Ti 3d. A shell may have gaps between its marks, so its centre is a mean and needn't be a level. Weight in a distant band can pull a mark far out, and the centre too.", "Densities of states are of both spins, and are converged to about 5%, except beside narrow peaks and in dips. Those at the Fermi level are averaged over about 0.1 eV, so beside a steep edge they take in its tail.", "The rest of the states lies in shells that aren't named, such as most elements' outer s, or in no orbital, as between the atoms. Most metals' empty p shells aren't projected on, so their neighbours' counts and shares take in part of that weight.", "These states are calculated without spin–orbit coupling, which would split Hf 5d.", "The remaining notes are on the crystal's structure and ground state.", "r²SCAN can give a metal moments that are too large, or that the real one lacks, and can choose the wrong order.", "r²SCAN's large moments on Mn made several metals' volumes over 5% too large in our tests."], "structure": {"cell": {"a": 3.193, "c": 6.416}, "sites": [["Hf", "1a", 0, 0, 0], ["Ti", "1b", 0, 0, 0.5], ["Mn", "2h", 0.5, 0.5, 0.2771]], "relaxed_in": "r²SCAN", "starting_structure": "a calculated one from the Alexandria database"}, "values": {"filled_shells": {"Hf 5d": {"electrons_per_atom": 3.2, "centre_eV": -2.06, "lower_mark_eV": -3.9, "upper_mark_eV": -0.4}, "Ti 3d": {"electrons_per_atom": 3.0, "centre_eV": -1.59, "lower_mark_eV": -3.4, "upper_mark_eV": -0.3}, "Mn 3d": {"electrons_per_atom": 5.7, "centre_eV": -2.37, "lower_mark_eV": -3.5, "upper_mark_eV": -0.6}}, "states_at_the_fermi_level_per_eV_per_atom": 1.12, "mean_states_per_eV_per_atom_in_ranges_from_the_fermi_level": {"−1.5 to 0 eV": 0.99, "−0.3 to 0 eV": 1.2, "0 to 0.3 eV": 1.09, "0 to 1.5 eV": 0.89}, "shares_at_the_fermi_level_percent": {"Mn 3d": 39, "Ti 3d": 23, "Hf 5d": 18, "the rest": 19}, "states_at_the_fermi_level_per_eV_per_atom_of_its_element": {"Hf 5d": 0.83, "Ti 3d": 1.05, "Mn 3d": 0.88}}, "ground_state": {"method": "r²SCAN", "program": "our DFT code", "energy_above_hull_meV_per_atom": 78, "magnetic_order": "ferrimagnetic"}, "notes_on_the_results": {"notes": ["Within 1.5 eV of the Fermi level the density of states, per eV and atom and averaged over about 0.1 eV, is highest (1.30) at −0.55 eV. Within 1.5 eV of the Fermi level it is lowest (0.69) at −1.40 eV."]}, "run_times": {"this_property": ["Our DFT code, r²SCAN single point with density of states (4 atoms, 726 k-points, 4,410-point k-mesh for the density of states, spin-polarised): 49 s on 4 vCPUs (AMD EPYC)."]}}